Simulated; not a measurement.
{"formula": "K4Ru(NO2)6", "space_group": "R-3", "property": "band gap under pressure", "method": {"name": "r²SCAN, from cells of slightly less and more volume with the shape and atoms relaxed, at 0 K", "program": "dft", "known_error": "In our tests of r²SCAN on nine mostly stiff crystals without moments, the gap's dE/d ln V was on average 1.0 eV from the measured one and its dE/dP 7 meV per GPa, though a soft crystal's error per GPa can be many times that."}, "notes": ["The remaining notes are on the crystal's structure and ground state.", "The gap in r²SCAN is typically 20 to 30% too narrow, by our tests."], "caution": "Some of these results are doubtful; see the notes after them.", "structure": {"cell": {"a": 7.41, "c": 22.289}, "sites": [["K", "6c", 0, 0, 0.1908], ["K", "6c", 0, 0, 0.38], ["Ru", "3a", 0, 0, 0], ["N", "18f", 0.0764, 0.5436, 0.6123], ["O", "18f", 0.0272, 0.7623, 0.7139], ["O", "18f", 0.0218, 0.7501, 0.9028]], "relaxed_in": "r²SCAN", "starting_structure": "a measured one from the Crystallography Open Database"}, "values": {"gap_slope_with_pressure_meV_per_GPa": -10.9, "gap_slope_with_log_volume_eV": 0.22, "least_direct_gap_slope_with_log_volume_eV": 0.22, "hydrostatic_bulk_modulus_GPa": 19.9}, "ground_state": {"method": "r²SCAN", "program": "dft", "energy_above_hull_meV_per_atom": 97, "band_gap_eV": 2.77, "magnetic_order": "none"}, "notes_on_the_results": {"notes": ["With 2% less and more volume (steps of 0.02 in ln V), and the shape and atoms relaxed, the pressure changes by +0.43 and −0.37 GPa, which is a bulk modulus of 19.9 GPa. Each 1% of volume changes a by 0.32% and c by 0.37%.", "The r²SCAN gap changes by −4 meV when squeezed and by +5 meV when stretched, so dE/d ln V is 0.22 eV and dE/dP is −10.9 meV per GPa.", "The gap stays direct, so the least direct gap has nearly the same slope.", "A slope of under 1 eV in the volume is within the method's error, so even its sign is unsure."]}, "run_times": {"this_property": ["r²SCAN relaxation in a fixed cell, 5 runs (23 atoms, 100 k-points): from 9 s (1 step) to 22 s (7 steps) on 16 vCPUs (AMD EPYC), summing to 75 s.", "r²SCAN single point with band energies, 3 runs (23 atoms, 25 k-points, bands at 16 k-points): 12 to 14 s each on 4 vCPUs (AMD EPYC), summing to 38 s.", "Together these used 23 vCPU-minutes."]}}